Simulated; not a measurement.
{"formula": "Ni3Pt2", "space_group": "R-3m", "property": "relaxed structure and formation energy", "method": {"name": "r²SCAN", "program": "dft", "known_error": "On magnetic metals in our tests, it missed measured formation enthalpies by 0.08 eV per atom and volumes by 2% on average. Its competing phases and elements may have used one too. Put on one zero, their energies agreed within 0.13 meV per atom in nine of ten, but about one magnetic run in fifty ended in another state."}, "notes": ["A learned potential took the relaxation's first steps, and DFT finished it. No distortion of lower symmetry was looked for, except any that an order of spins or orbitals brings, so the crystal may be unstable against one.", "The values with spin–orbit coupling rest on a further run, with no atom moved and the spins started along c. All the others leave it out.", "The hull is built from a list of measured and predicted phases of these elements, in the same method. Most of those were relaxed by a learned potential and then loosely by DFT, which in a few left the potential's cell as it was.", "In our tests the cohesive energies of 22 transition metals missed by 0.4 eV per atom on average, and a compound carries its elements' errors in proportion.", "The states at the Fermi level are averaged over about 0.1 eV.", "A label such as Ni1 counts that element's sites, in the structure's order.", "The formation energy is relative to ferromagnetic fcc Ni and fcc Pt.", "r²SCAN can give a metal moments that are too large, or that the real one lacks, and can choose the wrong order."], "caution": "Some of these results are doubtful; see the notes after them.", "structure": {"cell": {"a": 2.67, "c": 31.325}, "sites": [["Ni", "3a", 0, 0, 0], ["Ni", "6c", 0, 0, 0.1967], ["Pt", "6c", 0, 0, 0.4012]], "relaxed_in": "r²SCAN", "before_relaxation": {"source": "a calculated one from the Alexandria database", "space_group": "R-3m", "cell": {"a": 2.687, "c": 31.547}, "sites": [["Ni", "3a", 0, 0, 0], ["Ni", "6c", 0, 0, 0.197], ["Pt", "6c", 0, 0, 0.4013]]}}, "values": {"formation_energy_eV_per_atom": -0.051, "energy_above_hull_meV_per_atom": 64, "cohesive_energy_eV_per_atom": 5.11, "band_gap_eV": 0.0, "states_at_fermi_level_per_eV_per_atom": 0.7, "unenhanced_sommerfeld_coefficient_mJ_per_K2_per_mol_of_atoms": 1.64, "density_g_per_cm3": 14.59, "volume_Å3_per_atom": 12.89, "magnetic_order": "ferromagnetic", "kind_of_order_is_decided_in_this_method": true, "net_moment_μB_per_formula_unit": 3.05, "formation_energy_with_spin_orbit_eV_per_atom": -0.043, "band_gap_with_spin_orbit_eV": 0.0, "states_at_fermi_level_with_spin_orbit_per_eV_per_atom": 1.01, "dimensions_of_bonding": 3, "is_polar": false, "nearest_neighbours_Å": {"Ni–Ni": 2.43, "Ni–Pt": 2.63}, "neighbours": {"Ni1": "6 Pt at 2.63 Å and 6 Ni at 2.67 Å [cuboctahedron]", "Ni2": "9 Ni (3 at 2.43 and 6 at 2.67 Å) and 3 Pt at 2.65 Å [cuboctahedron]", "Pt": "6 Ni (3 at 2.63 and 3 at 2.65 Å) and 6 Pt at 2.67 Å [cuboctahedron]"}, "lowest_mixture_of_other_formulas": [{"formula": "NiPt", "space_group": "P4/mmm", "share_of_atoms": 0.6, "formation_energy_eV_per_atom": -0.132, "structure_is_from": "the Materials Project"}, {"formula": "Ni3Pt", "space_group": "Pm-3m", "share_of_atoms": 0.4, "formation_energy_eV_per_atom": -0.09, "structure_is_from": "the Materials Project"}], "energy_above_that_mixture_meV_per_atom": 64}, "notes_on_the_results": {"notes": ["Another structure of this formula, one from Alexandria in space group P-1, lies 26 meV per atom below the crystal. That structure has a formation energy of −0.076 eV per atom and 12.7 Å³ per atom, and is listed with 10 atoms in its primitive cell. On its own mesh of k-points, that structure's gap is zero in r²SCAN.", "Spin–orbit coupling's change in the states at the Fermi level is so large that it may come from a sharp peak in the density of states, and is then unreliable."]}, "run_times": {"relaxation_and_ground_state": ["The learned potential PET-OMat, first guess at the structure, which DFT may not use (5 atoms): 8 s on 4 vCPUs (AMD EPYC).", "r²SCAN single point, 10 runs: from 6 s (5 atoms, 675 k-points, light settings) to 52 s (5 atoms, 1,600 k-points, spin-polarised) on 4 vCPUs (AMD EPYC), summing to 2.9 min.", "r²SCAN single point, 5 runs (spin-polarised): from 14 s (10 atoms, 784 k-points) to 50 s (20 atoms, 400 k-points, light settings) on 16 vCPUs (AMD EPYC), summing to 2.1 min.", "r²SCAN relaxation, 4 runs (spin-polarised): from 9 s (5 atoms, 675 k-points, 5 steps) to 35 s (5 atoms, 1,600 k-points, 5 steps) on 16 vCPUs (AMD EPYC), summing to 85 s.", "r²SCAN single point, 2 runs (spin-polarised, light settings): 27 s (10 atoms, 512 k-points) and 1.9 min (5 atoms, 675 k-points) on 4 vCPUs (AMD EPYC).", "r²SCAN single point (10 atoms, 512 k-points, spin-polarised, light settings): 24 s on 16 vCPUs (AMD EPYC).", "r²SCAN single point with band energies (5 atoms, 1,600 k-points, bands at 315 k-points, spin-polarised): 29 s on 16 vCPUs (AMD EPYC).", "r²SCAN single point with density of states (5 atoms, 289 k-points, 2,312-point k-mesh for the density of states, spin-polarised): 28 s on 4 vCPUs (AMD EPYC).", "r²SCAN+SOC single point with density of states (5 atoms, 289 k-points, 2,312-point k-mesh for the density of states): 84 s on 16 vCPUs (AMD EPYC).", "Together these used 1.9 vCPU-hours."]}}